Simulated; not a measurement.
{"formula": "NiRh2O4", "space_group": "I4_1/amd", "property": "dielectric response", "method": {"name": "r²SCAN+U (U = 2.4 eV on Ni) finite displacements for the vibrations and the Born charges, by forces and Berry phases, and HSE06 perturbation theory for the electronic permittivity, at 0 K, in its magnetic order and averaged over that order's domains", "program": "dft", "known_error": "In our tests of this method on magnetic insulators in which HSE06 gave a value, most of them with a U, the electronic permittivity was typically 5% from the measured one (12 crystals, whose mean errors reached 10%), and the static one typically 7% (15, many measured at room temperature, whose mean errors reached 21%)."}, "notes": ["Perturbation theory here doesn't take r²SCAN with spin, so the electronic permittivity is HSE06's, on the same structure.", "The indices and the reflectance, at normal incidence, hold well below the gap and above the vibrations, and the polarisability is by Clausius and Mossotti's relation. A single permittivity is a mean over directions, and the single index and the reflectance follow from the mean electronic permittivity. The principal indices are listed lowest first, and the birefringence is their spread.", "Tensors have x along a and y in the plane of a and b, and a Born tensor is that of the atom at its site's listed position, with a row for each direction of the field.", "The listed frequencies are harmonic, at Γ and transverse, with each degenerate set given once. Stability away from Γ wasn't calculated.", "The remaining notes are on the crystal's structure and ground state.", "In our tests on oxides of divalent Mn or Ni, the gap in r²SCAN with a U was mostly too narrow, by up to 1.8 eV.", "r²SCAN+U can choose the wrong magnetic order, or give one to a crystal that really has none."], "caution": "Some of these results are doubtful; see the notes after them.", "values": {"static_permittivity": 10.3, "electronic_permittivity": 6.2, "ionic_permittivity": 4.12, "refractive_index": 2.49, "principal_refractive_indices": [2.488, 2.488, 2.492], "birefringence": 0.004, "reflectance_below_the_gap": 0.182, "electronic_polarisability_Å3_per_formula_unit": 11.7, "static_permittivity_tensor": [[10.5, 0, 0], [0, 10.5, 0], [0, 0, 9.91]], "electronic_permittivity_tensor": [[6.19, 0, 0], [0, 6.19, 0], [0, 0, 6.21]], "born_charges_e": [{"site": "Ni", "mean": 2.4, "tensor": [[2.42, 0, 0], [0, 2.42, 0], [0, 0, 2.37]]}, {"site": "Rh", "mean": 2.95, "tensor": [[2.44, 0, 0], [0, 3.5, -0.84], [0, -0.77, 2.92]]}, {"site": "O", "mean": -2.08, "tensor": [[-2.11, 0, 0], [0, -2.07, 0.08], [0, 0.01, -2.05]]}], "infrared_active_frequencies_cm-1": [182, 184, 194, 303, 303, 470, 505, 517, 555, 556], "permittivity_that_each_adds": [0.03, 0.69, 0.22, 0.05, 0.02, 0.02, 1.83, 0.81, 0.27, 0.18], "other_optical_frequencies_cm-1": [180, 182, 188, 283, 285, 385, 411, 422, 461, 467, 471, 476, 477, 501, 507, 542, 542, 595, 611], "highest_polar_longitudinal_frequency_cm-1": 641}, "structure": {"origin_choice": 2, "cell": {"a": 6.007, "c": 8.57}, "sites": [["Ni", "4a", 0, 0.75, 0.125], ["Rh", "8d", 0, 0, 0.5], ["O", "16h", 0, 0.0185, 0.2613]], "relaxed_in": "r²SCAN+U (U = 2.4 eV on Ni)", "starting_structure": "a calculated one from the Materials Project"}, "ground_state": {"method": "r²SCAN+U", "program": "dft", "energy_above_hull_meV_per_atom": 50, "magnetic_order": "antiferromagnetic"}, "notes_on_the_results": {"notes": ["Of the 4.12 that the ions add to the mean permittivity, 1.83 comes from the vibration at 505 cm⁻¹ (kinetic energy 77% O and 23% Rh), 0.81 from that at 517 cm⁻¹ (78% O and 22% Rh) and 0.69 from that at 184 cm⁻¹ (63% Ni and 29% Rh). The polar vibrations' mean frequency, weighted by what each adds and taken over inverse squares, is 325 cm⁻¹.", "The lowest optical vibration's kinetic energy is 95% Ni, and the highest one's 100% O.", "Where the gap without exact exchange is narrow or closed, as it is here, HSE06's electronic permittivity can be far off.", "The structure's symmetry forbids piezoelectricity.", "A comparison in PBEsol, with a U of 6.2 eV on Ni, on the crystal relaxed again, gave no result. One of its runs stopped before its end. That relaxation, and any run in PBEsol with phonons or Berry phases, count in this record's times, but not in its values.", "The remaining notes are on the crystal's structure and ground state.", "The crystal's structure is within 0.1 Å of space group Fd-3m.", "In its magnetic order, a distortion strains the crystal by up to 2.3% and shifts atoms by up to 0.04 Å, which is averaged out in the structure that is given."]}, "run_times": {"this_property": ["r²SCAN+U finite-difference Γ-point phonons with their ground state (28 atoms, 72 k-points, spin-polarised): 97 min on 16 vCPUs (AMD EPYC).", "r²SCAN+U single point with Berry-phase polarisation, 26 runs (28 atoms, 196 k-points, spin-polarised): 6.3 to 18 min each on 16 vCPUs, summing to 4.5 h.", "HSE06 single point (28 atoms, 30 k-points, spin-polarised): 1.7 min on 16 vCPUs (AMD EPYC).", "HSE06 DFPT permittivity and Born charges with their ground state (28 atoms, 30 k-points, spin-polarised): 1.8 h on 32 vCPUs (AMD EPYC).", "PBEsol+U single point (28 atoms, 32 k-points, spin-polarised): 30 s on 4 vCPUs (AMD EPYC).", "PBEsol+U single point, 2 runs (28 atoms, spin-polarised): 34 s (120 k-points) and 44 s (192 k-points) on 16 vCPUs (AMD EPYC).", "PBEsol+U relaxation (28 atoms, 64 k-points, spin-polarised, 11 steps): 56 s on 16 vCPUs (AMD EPYC).", "PBEsol+U single point with band energies, 3 runs (28 atoms, 120 k-points, spin-polarised): from 29 s (bands at 30 k-points) to 59 s (bands at 150 k-points) on 16 vCPUs (AMD EPYC), summing to 2.0 min.", "PBEsol+U DFPT Γ-point phonons, permittivity and Born charges with their ground state, unfinished (28 atoms, 120 k-points, spin-polarised): 3.8 h on 16 vCPUs (AMD EPYC).", "Together these used 217 vCPU-hours."]}}